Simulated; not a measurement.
{"formula": "CsMnF3", "space_group": "Pm-3m", "property": "infrared spectrum", "method": {"name": "r²SCAN+U (U = 1.7 eV on Mn), from the harmonic vibrations at Γ and the Born charges, with those charges from Berry phases, and with the electronic permittivity in HSE06", "program": "dft", "known_error": "In our tests of r²SCAN on 200 measured infrared and Raman lines of 41 crystals, half of the frequencies were within 1.6% and nine in ten within 7%, soft ones worst, but no intensity was compared with a measurement; none of those tests was on a magnet."}, "notes": ["In our tests HSE06's electronic permittivity was 5% below the measured one in MnO, and 7 to 25% below PBEsol+U's in four oxides.", "By symmetry, the optical modes are 3T1u, seen in infrared spectra alone; and T2u, seen in neither.", "Only a few kinds of bond are examined in naming a mode's motion, so it may also stretch others.", "The lines are at their harmonic, transverse frequencies. Stability away from Γ wasn't calculated. Intensities are areas, averaged over directions and for a mole of the formula as it's written. A relative one has the largest as 100, and is null where symmetry forbids the line. Only the main shares of the kinetic energy are given.", "The remaining notes are on the crystal's structure and ground state.", "In our tests on five chlorides and bromides, the gap in r²SCAN with a U was up to 1.5 eV too narrow. We have tested no fluoride, whose gap may be several eV too narrow.", "r²SCAN+U can choose the wrong magnetic order, or give one to a crystal that really has none."], "structure": {"cell": {"a": 4.333}, "sites": [["Cs", "1a", 0, 0, 0], ["Mn", "1b", 0.5, 0.5, 0.5], ["F", "3c", 0, 0.5, 0.5]], "relaxed_in": "r²SCAN+U (U = 1.7 eV on Mn)", "starting_structure": "a calculated one from the Materials Cloud three-dimensional crystals database, as copied in the data set Massive Atomic Diversity"}, "values": {"infrared_active_lines": 3, "strongest_line_cm-1": 197, "its_intensity_km_per_mol": 762, "total_intensity_km_per_mol": 1155, "highest_polar_longitudinal_frequency_cm-1": 402, "lines": [{"frequency_cm-1": 116, "symmetry": "T1u", "relative_intensity": 4, "raman_active": false, "kinetic_energy": "Cs 44%, Mn 37%, F 19%"}, {"frequency_cm-1": 177, "symmetry": "T2u", "relative_intensity": null, "raman_active": false, "kinetic_energy": "F 100%"}, {"frequency_cm-1": 197, "symmetry": "T1u", "relative_intensity": 100, "raman_active": false, "kinetic_energy": "F 69%, Mn 30%"}, {"frequency_cm-1": 309, "symmetry": "T1u", "relative_intensity": 48, "raman_active": false, "kinetic_energy": "F 89%", "motion": "stretches Mn–F"}]}, "ground_state": {"method": "r²SCAN+U", "program": "dft", "energy_above_hull_meV_per_atom": 0, "magnetic_order": "antiferromagnetic"}, "notes_on_the_results": {"notes": ["The Born charges, as means over directions and each element's atoms, are 1.39 for Cs, 2.45 for Mn and −1.28 for F. A line's dipole needn't follow from the mean Born charges, since their principal values run from −1.70 to −1.07 for F. A flat surface's strongest phonon polariton, at which the permittivity is −1, lies at 370 cm⁻¹, and most of its motion is that of lines of higher frequency than the one at 197 cm⁻¹."]}, "run_times": {"this_property": ["r²SCAN+U finite-difference Γ-point phonons with their ground state (10 atoms, 4×4×4 k-mesh, spin-polarised): 20 s on 16 vCPUs (AMD EPYC).", "r²SCAN+U single point with Berry-phase polarisation, 5 runs (10 atoms, 4×4×4 k-mesh, spin-polarised): 7 to 16 s each on 4 vCPUs (AMD EPYC), summing to 57 s.", "HSE06 single point (10 atoms, 16 k-points, spin-polarised): 9 s on 16 vCPUs (AMD EPYC).", "HSE06 DFPT permittivity and Born charges with their ground state (10 atoms, 16 k-points, further k-points of its own for the field's response, spin-polarised): 56 s on 16 vCPUs (AMD EPYC).", "Together these used 26 vCPU-minutes."]}}